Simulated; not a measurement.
{"material": "In(101) on LiTaO₃(11−20) (lithium niobate structure)", "family": "metal films on oxides and halides", "design": {"metal": "In(101)", "substrate": "LiTaO3(11-20)"}, "interface": "In(101) on LiTaO₃(11−20) (lithium niobate structure)", "metal_structure": "body-centred tetragonal", "model": "A clean film on a clean face, at 0 K. It is strained to a common cell with at least six of its atoms to a layer, and never to a smaller one or a multiple of that, even where the two lattices match, so it usually meets the face at many different sites. The work of adhesion is the work to part them, or twice the metal's surface energy if that is less. The contact angle follows from it by the Young–Dupré equation.", "method": "r²SCAN+rVV10 with PAW, in the DFT code. The learned potential PET-MAD searched for the face's reconstruction and the film's placing, and DFT relaxed the lowest that it found, with the ceramic's lower half held and the film's outer layers rigid. There is no dipole correction. The search had left different reconstructions on the slab's top and its underside, and the film was laid on each. The first is the top's, and the second is the underside's, copied to the top. The work is counted from the more stable interface, which is the first, to the lower of the two bare slabs and of the two free films. The structures, the distances and the work before the sides relax are that interface's. The ceramic's surface energy is that of a slab with the lower of those two reconstructions on both sides, by r²SCAN+rVV10, with its own PAW datasets and a smooth cutoff centred on 540 eV. Each material's crystal, the ceramic's surface energy and the metal's were calculated once beforehand, and aren't among this design's timed runs. The crystals are from the DFT code, and a surface energy whose method isn't given above is from the DFT code.", "check_against_measurements": {"summary": "The work of adhesion was compared with published wetting, mostly read at second hand (Harding 1970, Ogino 1973, Li 1992, Gladkikh 2015, and others). Nearly all is of liquid drops, whose works were divided by 0.78, the median ratio of the liquids' measured tensions to the calculated surface energies. On 46 pairs, changes were 0.73 J/m² off, against 0.84 for predicting none, but changes of substrate alone were no better than predicting none, and Fe, Co and Ni on silica came out about 1 J/m² too low. So the least change is supported only for a change of metal. A single contact angle, fitted to all pairs, does better, at 0.60. Pairs that reacted in the laboratory were left out, though some are allowed here, such as Ti on MgO. The angle was not scored, and the height and the barrier are unchecked. Three pairs that were found later, on Y₂O₃ and BaTiO₃, were missed by 0.4 to 0.6 J/m², and leave those figures nearly as they are. Only 16 of the listed crystals were compared, so the rest are unchecked, as are films of Sb, Bi and compounds.", "properties": {"work of adhesion": {"bar": "missed, with an error in a change of 0.73 J/m² where at most 0.45 was allowed, and 73% of signs right where 80% were needed", "least_change_taken_as_resolved": "0.8 J/m²"}}, "failed": {"a work of adhesion's change between two substrates": "an error in a change of 0.68 J/m², against a bar of 0.45 and 0.60 for predicting no change"}}, "warnings": ["There is no Hubbard U, and no spin unless the metal is a magnet, so electrons that pass to the oxide's cations are poorly described."], "caution": "Some of these results are doubtful; see the notes after them.", "work_of_adhesion_J_per_m2": 0.39, "work_to_part_J_per_m2": 0.39, "work_to_part_before_sides_relax_J_per_m2": 0.88, "work_to_part_by_PET_MAD_J_per_m2": null, "given_back_as_sides_relax_J_per_m2": null, "contact_angle_degrees": 105, "metal_surface_energy_J_per_m2": 0.52, "ceramic_surface_energy_mean_of_both_faces_J_per_m2": 1.48, "first_layer_above_highest_ceramic_atom_angstrom": 2.22, "first_layer_to_nearest_ceramic_atom": {"In–O": {"least_angstrom": 2.25, "mean_angstrom": 2.82, "film_atoms": 9, "film_atoms_near_the_least": 4, "near_means_within_angstrom": 0.35}, "In–Li": {"least_angstrom": 3.42, "mean_angstrom": 3.63, "film_atoms": 9, "film_atoms_near_the_least": 7, "near_means_within_angstrom": 0.35}, "In–Ta": {"least_angstrom": 3.11, "mean_angstrom": 3.72, "film_atoms": 9, "film_atoms_near_the_least": 2, "near_means_within_angstrom": 0.35}}, "in_the_top_angstrom_of_a_cell_of_the_bare_face": "3 O, 2 Li and 1 Ta, for the reconstruction under the film", "area_angstrom2": 81.3, "film_principal_strains": [0.0038, -0.0526], "angle_as_laid_between_film_shortest_in_plane_bond_and_face_shortest_repeat_degrees": 32.8, "k_mesh": [5, 2, 1], "electron_barrier_with_HSE06_edges_eV": 1.0, "ceramic_HSE06_gap_on_its_mesh_eV": 5.5, "barrier_range_over_the_middle_atoms_eV": 0.82, "barrier_definition": "The bulk's HSE06 conduction edge, lined up on the electrostatic potential at the slab's middle atoms, less the slab's r²SCAN+rVV10 Fermi level. The range is the span of those atoms' line-ups. That span is between single sites of a thin, relaxed slab, and isn't the mean's error. In 173 test designs the innermost atoms alone moved the mean by at most about 0.25 eV.", "crystals": ["LiTaO₃ is indexed in R3c, with a = 5.116 Å, c = 13.763 Å, as DFT relaxed it. It started from the Crystallography Open Database's entry 2101846, which PET-MAD relaxed first."], "structure_relaxed_by_PET_MAD": {"cell_angstrom": [[0.481, 5.435, 0.0], [-14.959, 0.0, 0.0], [0.0, 0.0, 32.412]], "elements": ["O", "O", "O", "O", "O", "O", "Li", "Li", "Li", "Li", "Ta", "Ta", "Ta", "Ta", "O", "O", "O", "O", "O", "O", "O", "O", "O", "O", "O", "O", "Li", "Li", "Li", "Li", "Ta", "Ta", "Ta", "Ta", "O", "O", "O", "O", "O", "O", "O", "O", "O", "O", "O", "O", "Li", "Li", "Li", "Li", "Ta", "Ta", "Ta", "Ta", "O", "O", "O", "O", "O", "O", "O", "O", "O", "O", "O", "O", "Li", "Li", "Li", "Li", "Ta", "Ta", "Ta", "Ta", "O", "O", "O", "O", "O", "O", "In", "In", "In", "In", "In", "In", "In", "In", "In", "In", "In", "In", "In", "In", "In", "In", "In", "In", "In", "In", "In", "In", "In", "In", "In", "In", "In", "In", "In", "In", "In", "In", "In", "In", "In", "In"], "positions_angstrom": [[-5.466, 0.146, 5.868], [-12.945, 0.146, 5.868], [-0.092, 4.885, 6.548], [-7.571, 4.885, 6.548], [-7.205, 2.365, 6.185], [-14.685, 2.365, 6.185], [-13.7, 3.917, 5.5], [-6.221, 3.917, 5.5], [-3.553, 5.169, 7.16], [-11.033, 5.169, 7.16], [-0.966, 3.341, 7.436], [-8.445, 3.341, 7.436], [-6.665, 0.72, 7.097], [-14.144, 0.72, 7.097], [-2.742, 3.482, 7.128], [-10.221, 3.482, 7.128], [-5.316, 4.712, 8.332], [-12.796, 4.712, 8.332], [-0.912, 1.531, 8.319], [-8.391, 1.531, 8.319], [-0.644, 4.174, 9.078], [-8.123, 4.174, 9.078], [-5.748, 1.802, 8.541], [-13.227, 1.802, 8.541], [-3.409, 0.478, 9.152], [-10.888, 0.478, 9.152], [-4.297, 3.025, 8.436], [-11.776, 3.025, 8.436], [-14.639, 2.681, 9.97], [-7.16, 2.681, 9.97], [-5.335, 0.293, 9.916], [-12.814, 0.293, 9.916], [-1.669, 0.529, 9.919], [-9.148, 0.529, 9.919], [-7.137, 0.518, 10.551], [-14.617, 0.518, 10.551], [-1.796, 2.178, 10.812], [-9.275, 2.178, 10.812], [-4.46, 4.139, 10.934], [-11.951, 4.132, 10.908], [-4.698, 1.413, 11.489], [-12.151, 1.393, 11.493], [-1.562, 4.926, 11.578], [-9.078, 4.942, 11.571], [-6.895, 3.186, 11.892], [-14.384, 3.223, 11.906], [-14.409, 5.428, 12.333], [-6.975, 5.423, 12.353], [-3.297, 5.348, 12.359], [-10.799, 5.373, 12.511], [-1.366, 3.198, 12.455], [-8.847, 3.235, 12.449], [-5.052, 2.989, 12.454], [-12.529, 2.967, 12.444], [-3.165, 3.22, 13.124], [-10.648, 3.246, 13.132], [-5.37, 4.856, 13.331], [-12.812, 4.876, 13.345], [-0.938, 1.452, 13.348], [-8.442, 1.441, 13.339], [-0.787, 4.085, 14.236], [-8.241, 4.179, 14.088], [-5.454, 2.254, 14.292], [-12.916, 2.158, 14.162], [-3.431, 0.444, 14.142], [-10.919, 0.44, 14.695], [-3.419, 3.007, 15.203], [-10.933, 2.887, 15.137], [-14.496, 2.786, 15.106], [-7.218, 2.934, 15.161], [-5.33, 0.32, 14.851], [-12.906, 0.217, 14.968], [-1.615, 0.516, 14.818], [-8.973, 0.604, 14.902], [-7.132, 0.425, 15.589], [-14.67, 0.694, 15.588], [-2.245, 1.707, 16.106], [-9.202, 2.158, 15.931], [-4.191, 4.555, 16.095], [-12.159, 4.161, 16.029], [1.065, 6.724, 18.659], [-2.128, 7.14, 18.358], [-5.365, 7.565, 18.67], [-8.595, 8.173, 18.185], [-11.932, 9.145, 18.312], [-0.283, 9.641, 18.594], [-4.089, 4.648, 18.393], [-7.443, 5.202, 18.681], [-10.725, 6.155, 18.803], [-1.169, 6.382, 21.417], [-4.413, 6.963, 21.52], [-7.691, 7.551, 21.44], [-10.954, 8.185, 21.452], [0.74, 8.785, 21.434], [-2.525, 9.388, 21.392], [-5.773, 9.944, 21.454], [-9.51, 5.098, 21.436], [-12.829, 5.756, 21.493], [0.295, 5.235, 24.213], [-2.975, 5.839, 24.213], [-6.246, 6.443, 24.213], [-9.517, 7.047, 24.213], [-12.787, 7.651, 24.213], [-1.099, 8.255, 24.213], [-4.37, 8.859, 24.213], [-7.641, 9.462, 24.213], [-10.911, 10.066, 24.213], [0.305, 7.164, 26.912], [-2.966, 7.768, 26.912], [-6.237, 8.372, 26.912], [-9.507, 8.976, 26.912], [-12.778, 9.58, 26.912], [-1.09, 10.184, 26.912], [-4.842, 5.353, 26.912], [-8.113, 5.957, 26.912], [-11.383, 6.56, 26.912]]}, "structure_relaxed_by_DFT": {"cell_angstrom": [[0.481, 5.435, 0.0], [-14.959, 0.0, 0.0], [0.0, 0.0, 32.412]], "elements": ["O", "O", "O", "O", "O", "O", "Li", "Li", "Li", "Li", "Ta", "Ta", "Ta", "Ta", "O", "O", "O", "O", "O", "O", "O", "O", "O", "O", "O", "O", "Li", "Li", "Li", "Li", "Ta", "Ta", "Ta", "Ta", "O", "O", "O", "O", "O", "O", "O", "O", "O", "O", "O", "O", "Li", "Li", "Li", "Li", "Ta", "Ta", "Ta", "Ta", "O", "O", "O", "O", "O", "O", "O", "O", "O", "O", "O", "O", "Li", "Li", "Li", "Li", "Ta", "Ta", "Ta", "Ta", "O", "O", "O", "O", "O", "O", "In", "In", "In", "In", "In", "In", "In", "In", "In", "In", "In", "In", "In", "In", "In", "In", "In", "In", "In", "In", "In", "In", "In", "In", "In", "In", "In", "In", "In", "In", "In", "In", "In", "In", "In", "In"], "positions_angstrom": [[-5.466, 0.146, 5.868], [-12.945, 0.146, 5.868], [-0.092, 4.885, 6.548], [-7.571, 4.885, 6.548], [-7.205, 2.365, 6.185], [-14.685, 2.365, 6.185], [-13.7, 3.917, 5.5], [-6.221, 3.917, 5.5], [-3.553, 5.169, 7.16], [-11.033, 5.169, 7.16], [-0.966, 3.341, 7.436], [-8.445, 3.341, 7.436], [-6.665, 0.72, 7.097], [-14.144, 0.72, 7.097], [-2.742, 3.482, 7.128], [-10.221, 3.482, 7.128], [-5.316, 4.712, 8.332], [-12.796, 4.712, 8.332], [-0.912, 1.531, 8.319], [-8.391, 1.531, 8.319], [-0.644, 4.174, 9.078], [-8.123, 4.174, 9.078], [-5.748, 1.802, 8.541], [-13.227, 1.802, 8.541], [-3.409, 0.478, 9.152], [-10.888, 0.478, 9.152], [-4.297, 3.025, 8.436], [-11.776, 3.025, 8.436], [-14.639, 2.681, 9.97], [-7.16, 2.681, 9.97], [-5.335, 0.293, 9.916], [-12.814, 0.293, 9.916], [-1.669, 0.529, 9.919], [-9.148, 0.529, 9.919], [-7.137, 0.518, 10.551], [-14.617, 0.518, 10.551], [-1.796, 2.178, 10.812], [-9.275, 2.178, 10.812], [-4.452, 4.094, 10.815], [-11.934, 4.09, 10.804], [-4.655, 1.379, 11.477], [-12.11, 1.369, 11.459], [-1.531, 4.924, 11.538], [-9.026, 4.927, 11.54], [-6.891, 3.129, 11.852], [-14.362, 3.158, 11.828], [-14.551, 5.448, 12.377], [-7.127, 5.463, 12.398], [-3.181, 5.381, 12.455], [-10.722, 5.354, 12.5], [-1.322, 3.186, 12.517], [-8.822, 3.185, 12.516], [-5.038, 3.005, 12.369], [-12.521, 2.977, 12.364], [-3.165, 3.321, 13.046], [-10.666, 3.344, 13.057], [-5.429, 4.9, 13.232], [-12.874, 4.888, 13.262], [-1.041, 1.44, 13.367], [-8.6, 1.439, 13.378], [-0.67, 4.174, 14.07], [-8.187, 4.201, 14.062], [-5.327, 2.279, 14.16], [-12.818, 2.124, 14.067], [-3.471, 0.3, 14.39], [-11.014, 0.162, 14.772], [-3.575, 3.104, 15.053], [-11.097, 3.067, 15.043], [-14.274, 3.006, 15.12], [-7.025, 2.93, 15.095], [-5.442, 0.332, 14.782], [-12.996, 0.213, 14.905], [-1.636, 0.603, 14.998], [-9.121, 0.613, 15.063], [-7.139, 0.909, 15.469], [-14.658, 0.928, 15.585], [-2.28, 2.012, 15.98], [-9.619, 2.185, 15.867], [-4.72, 4.396, 16.0], [-12.613, 4.075, 15.899], [0.552, 6.814, 18.509], [-2.617, 7.255, 18.247], [-5.952, 7.572, 18.507], [-9.096, 8.146, 18.158], [-12.406, 9.162, 18.173], [-0.65, 9.726, 17.72], [-4.398, 4.662, 18.209], [-7.855, 5.114, 17.92], [-11.247, 6.166, 18.535], [-1.395, 6.496, 21.062], [-4.623, 7.08, 21.214], [-7.895, 7.7, 21.177], [-11.14, 8.378, 21.108], [0.445, 9.016, 20.94], [-2.742, 9.492, 21.079], [-6.021, 10.141, 20.744], [-9.601, 5.237, 20.89], [-13.021, 5.931, 21.193], [0.09, 5.308, 23.803], [-3.181, 5.912, 23.803], [-6.451, 6.516, 23.803], [-9.722, 7.12, 23.803], [-12.993, 7.724, 23.803], [-1.305, 8.328, 23.803], [-4.575, 8.931, 23.803], [-7.846, 9.535, 23.803], [-11.117, 10.139, 23.803], [0.099, 7.237, 26.502], [-3.171, 7.841, 26.502], [-6.442, 8.445, 26.502], [-9.713, 9.049, 26.502], [-12.983, 9.653, 26.502], [-1.295, 10.256, 26.502], [-5.047, 5.425, 26.502], [-8.318, 6.029, 26.502], [-11.589, 6.633, 26.502]]}, "notes_on_the_results": {"warnings": ["The interface on the other reconstruction lies within 0.1 J/m² of this one, which is too near to tell which would form. It has a height of 2.16 Å. It has a barrier of 1.03 eV.", "The film lies on a reconstruction that, when bare, is 0.21 J/m² above the other. The work to part assumes that the face has time to rebuild as it's bared, and would be 0.59 J/m² if it hadn't.", "The face's reconstructions come from short searches, so the film or the bare face may prefer yet another."], "why_null": "work_to_part_by_PET_MAD_J_per_m2 and given_back_as_sides_relax_J_per_m2 weren't calculated for the slabs that give the work to part."}, "run_times": ["search of a film's placings with PET-MAD (116 atoms): 143 s on 16 vCPUs (AMD EPYC).", "r²SCAN+rVV10 relaxation of a slab, 5 runs (36 to 116 atoms): 34 to 1,088 s each on 16 vCPUs (AMD EPYC).", "r²SCAN+rVV10 single point of a bare slab, 2 runs (80 atoms): 43 to 116 s each on 16 vCPUs (AMD EPYC, Intel Xeon).", "r²SCAN+rVV10 single point of a bare film in the DFT code, 2 runs (36 atoms): 27 to 34 s each on 16 vCPUs (AMD EPYC).", "r²SCAN+rVV10 single point of a joined cell, 2 runs (116 atoms): 76 to 232 s each on 16 vCPUs (Intel Xeon).", "r²SCAN+rVV10 single point of a crystal (10 atoms): 14 s on 16 vCPUs (Intel Xeon).", "HSE06 single point of a crystal (10 atoms): 11 s on 16 vCPUs (AMD EPYC).", "search of a film's placings with PET-MAD (116 atoms): 84 s on 16 vCPUs (Intel Xeon).", "r²SCAN+rVV10 relaxation of a joined cell (116 atoms): 423 s on 16 vCPUs (AMD EPYC).", "r²SCAN+rVV10 relaxation of a bare slab, 2 runs (80 atoms): 418 to 675 s each on 16 vCPUs (Intel Xeon).", "r²SCAN+rVV10 relaxation of a bare film in the DFT code, 2 runs (36 atoms): 78 to 165 s each on 16 vCPUs (AMD EPYC)."]}